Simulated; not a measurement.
{"formula": "NaSr3PtO6", "space_group": "R-3c", "property": "orbital make-up of the electronic states", "method": {"name": "r²SCAN, with Löwdin's projections of the states", "program": "our DFT code", "known_error": "In our tests on 61 crystals, our DFT code and VASP agreed within 0.05 eV on a centre and 1 point on a share nine times in ten, but another choice of orbitals often changes a share by 10 to 60% of itself, and typically moves a centre by 0.1 eV, or by 0.3 for an early metal's d and 0.7 for a metal's p."}, "notes": ["Our DFT code projects the states on free atoms' orbitals, made orthogonal by Löwdin's method, and our own script averages over energy, so counts and shares are approximate.", "A shell's centre is the mean energy of the middle 80% of its filled states, over all its element's atoms, and its marks are the means around their 10% and 90% points. Its count includes its share of the bonds, so a formally empty shell has one too.", "What a shell has below the lowest energy that is counted, as in the 2s bands of N, O and F, is left out, so its count can be short.", "Energies are from the Fermi level, and states are counted down to −12 eV. A shell may have gaps between its marks, so its centre is a mean and needn't be a level. Weight in a distant band can pull a mark far out, and the centre too.", "Densities of states are of both spins, and are converged to about 5%, except beside narrow peaks and in dips. Those at the Fermi level are averaged over about 0.1 eV, so beside a steep edge they take in its tail.", "The rest of the states lies in shells that aren't named, such as most elements' outer s, or in no orbital, as between the atoms. Most metals' empty p shells aren't projected on, so their neighbours' counts and shares take in part of that weight.", "The empty d shell of Sr is projected on for the shares, and not for the counts.", "The d shell of Sr is wide enough to take in part of the neighbours' states, so its weight at the Fermi level can be too high.", "These states are calculated without spin–orbit coupling, which would split Pt 5d.", "The remaining notes are on the crystal's structure and ground state.", "Without a U, r²SCAN can turn an insulating oxide or halide with moments into a metal.", "The magnetic orders were compared without spin–orbit coupling, which is strong on Pt, and can change which is lowest.", "r²SCAN can give a metal moments that are too large, or that the real one lacks, and can choose the wrong order."], "caution": "The crystal's structure or ground state is in some doubt; see the notes after the results.", "values": {"filled_shells": {"Pt 5d": {"electrons_per_atom": 7.4, "centre_eV": -4.4, "lower_mark_eV": -5.7, "upper_mark_eV": -0.3}, "O 2p": {"electrons_per_atom": 5.1, "centre_eV": -2.32, "lower_mark_eV": -5.3, "upper_mark_eV": -0.8}}, "states_at_the_fermi_level_per_eV_per_atom": 0.42, "mean_states_per_eV_per_atom_in_ranges_from_the_fermi_level": {"−1.5 to 0 eV": 0.72, "−0.3 to 0 eV": 0.59, "0 to 0.3 eV": 0.3, "0 to 1.5 eV": 0.06}, "shares_at_the_fermi_level_percent": {"O 2p": 58, "Pt 5d": 35, "Sr 4d": 4, "the rest": 3}, "states_at_the_fermi_level_per_eV_per_atom_of_its_element": {"Sr 4d": 0.056, "Pt 5d": 1.61, "O 2p": 0.45}}, "structure": {"cell": {"a": 9.624, "c": 11.558}, "sites": [["Na", "6a", 0, 0, 0.25], ["Sr", "18e", 0.3591, 0, 0.25], ["Pt", "6b", 0, 0, 0], ["O", "36f", 0.0233, 0.18, 0.3992]], "relaxed_in": "r²SCAN", "starting_structure": "a calculated one from the Open Quantum Materials Database"}, "ground_state": {"method": "r²SCAN", "program": "our DFT code", "energy_above_hull_meV_per_atom": 0, "magnetic_order": "ferromagnetic"}, "notes_on_the_results": {"notes": ["Within 1.5 eV of the Fermi level the density of states, per eV and atom and averaged over about 0.1 eV, is highest (1.21) at −1.35 eV. It stays above half of that from −2.38 to −0.98 eV, which reaches beyond those 1.5 eV. Within 1.5 eV of the Fermi level it is lowest (0.000) at the upper end of that range.", "The remaining notes are on the crystal's structure and ground state.", "The Pt ions lie on a symmetry axis and, by a rough count from the net moment, may have their d level partly filled. Uniform strains that split it led to no clearly lower state, but no run started from a Jahn–Teller distortion that alternates from ion to ion. So r²SCAN could have missed a gap that needs such a distortion, or an order of the orbitals or charges.", "The ground state's Fermi level lies about 0.3 eV below a gap of about 2.8 eV, with 2 holes between them for every 22 atoms."]}, "run_times": {"this_property": ["Our DFT code, r²SCAN single point with density of states, 2 runs (22 atoms, 6×6×6 k-mesh, 10×10×10 k-mesh for the density of states, spin-polarised): 64 to 75 s each on 16 vCPUs.", "Of these, the runs added for the analysis of the shells (methods run: r²SCAN) used 17 vCPU-minutes.", "Of these, the runs added for the analysis of the Fermi level (methods run: r²SCAN) used 20 vCPU-minutes.", "A calculation may also rest on runs that weren't added for it."]}}